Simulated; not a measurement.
{"formula": "Rb2PO3F", "space_group": "Pnma", "property": "relaxed structure and formation energy", "method": {"name": "r²SCAN", "program": "dft", "known_error": "On oxides and halides in our tests, it missed measured formation enthalpies by 0.07 eV per atom and volumes by 1% on average. Its competing phases and elements may have used one too. Put on one zero, their energies agreed within 0.13 meV per atom in nine of ten, but about one magnetic run in fifty ended in another state."}, "notes": ["A learned potential took the relaxation's first steps, and DFT finished it. No distortion of lower symmetry was looked for, except any that an order of spins or orbitals brings, so the crystal may be unstable against one.", "The hull is built from a list of measured and predicted phases of these elements, in the same method. Most of those were relaxed by a learned potential and then loosely by DFT, which in a few left the potential's cell as it was.", "A label such as Rb1 counts that element's sites, in the structure's order.", "The formation energy is relative to bcc Rb, black P (measured enthalpies usually start from red P or else from white P, which lies higher), O₂ molecules and F₂ molecules.", "Our list of phases has no other structure of this formula, so none was compared.", "The gap in r²SCAN is typically 20 to 30% too narrow, by our tests."], "values": {"formation_energy_eV_per_atom": -2.6, "energy_above_hull_meV_per_atom": 0, "cohesive_energy_eV_per_atom": 4.64, "band_gap_eV": 5.19, "gap_is_direct": true, "least_direct_gap_eV": 5.19, "density_g_per_cm3": 3.52, "volume_Å3_per_atom": 18.13, "magnetic_order": "none", "dimensions_of_bonding": 3, "is_polar": false, "nearest_neighbours_Å": {"P–O": 1.51, "P–F": 1.65, "Rb–O": 2.83, "Rb–F": 2.87}, "neighbours": {"Rb1": "6 O (2 at 2.83, 3 at 2.90 and 1 at 2.95 Å) and 3 F (1 at 2.98 and 2 at 3.45 Å)", "Rb2": "1 F at 2.87 Å, 9 O at 3.08 to 3.48 Å and 1 P at 3.39 Å [3 more P at 3.58 Å]", "P": "3 O at 1.51 Å, 1 F at 1.65 Å and 1 Rb at 3.39 Å", "O1": "1 P at 1.51 Å and 5 Rb at 2.90 to 3.19 Å", "O2": "1 P at 1.51 Å and 5 Rb at 2.83 to 3.48 Å", "F": "1 P at 1.65 Å and 4 Rb (1 at 2.87, 1 at 2.98 and 2 at 3.45 Å)"}, "shortest_distances_of_other_pairs_Å": {"Rb–Rb": 3.99}, "lowest_mixture_of_other_formulas": [{"formula": "RbPO3", "space_group": "P2_1/c", "share_of_atoms": 0.714, "formation_energy_eV_per_atom": -2.446, "structure_is_from": "the Materials Project"}, {"formula": "RbF", "space_group": "Fm-3m", "share_of_atoms": 0.286, "formation_energy_eV_per_atom": -2.87, "structure_is_from": "the Materials Project"}], "energy_above_that_mixture_meV_per_atom": -32}, "measured": ["Measured at 290 K: a = 7.871 Å, b = 6.124 Å and c = 10.542 Å (Fábry et al., Acta Crystallographica C, 2006; COD 2015394). The relaxed volume is 0.1% smaller. In the measured cell, the relaxed fractional coordinates put every atom within 0.03 Å of its measured place.", "Measured: volume 18.15 Å³/atom (290 K, diffraction)."], "structure": {"cell": {"a": 7.898, "b": 6.116, "c": 10.511}, "sites": [["Rb", "4c", 0.0037, 0.25, 0.2158], ["Rb", "4c", 0.1713, 0.25, 0.5796], ["P", "4c", 0.2421, 0.25, 0.9158], ["O", "4c", 0.3068, 0.25, 0.0511], ["O", "8d", 0.2251, 0.5417, 0.343], ["F", "4c", 0.0346, 0.25, 0.933]], "relaxed_in": "r²SCAN", "before_relaxation": {"source": "a measured one from the Crystallography Open Database", "space_group": "Pnma", "cell": {"a": 7.871, "b": 6.124, "c": 10.542}, "sites": [["Rb", "4c", 0.003, 0.25, 0.2182], ["Rb", "4c", 0.1736, 0.25, 0.5809], ["P", "4c", 0.2407, 0.25, 0.9162], ["O", "4c", 0.3059, 0.25, 0.0501], ["O", "8d", 0.2241, 0.5447, 0.3444], ["F", "4c", 0.0372, 0.25, 0.9316]]}}, "notes_on_the_results": {"notes": ["The relaxed crystal is itself among the listed phases, one from the Materials Project, and the Materials Project or the COD lists a sample in its space group.", "No moments survive from a start with parallel spins.", "The band gap is direct, at Γ."]}, "run_times": {"relaxation_and_ground_state": ["r²SCAN single point (28 atoms, 24 k-points, spin-polarised): 32 s on 4 vCPUs (AMD EPYC).", "r²SCAN single point (28 atoms, 72 k-points): 12 s on 16 vCPUs (AMD EPYC).", "r²SCAN relaxation (28 atoms, 24 k-points, 5 steps): 17 s on 16 vCPUs (AMD EPYC).", "r²SCAN single point with band energies, 2 runs (28 atoms, 24 k-points): 11 s (bands at 16 k-points) and 25 s (bands at 44 k-points) on 16 vCPUs.", "r²SCAN single point with band energies (28 atoms, 24 k-points, bands at 7 k-points): 20 s on 4 vCPUs (AMD EPYC).", "Together these used 21 vCPU-minutes."]}}